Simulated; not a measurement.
{"property": "core-level binding energies and their shifts (XPS)", "surface": "bare Cu(111)", "species": "O3 (ozone), after a reaction on the surface. It is split into O2 (bonded to the surface's Cu) and O (bonded to the surface's Cu). Within the adsorbate 1 O–O bond opened.", "structure_from": "r²SCAN+rVV10 in our DFT code relaxed it, after a search with a learned potential. That search was for the whole adsorbate and met this product on the way, so other products may lie lower, and the barrier to it wasn't calculated. In that functional it lies at -4.71 eV from the clean slab and the free adsorbate.", "series": ["Core levels of the products of the adsorption of oxidants on bare Cu(111), changing the oxidant", "Core levels of the products of the adsorption of O3 on the close-packed faces of bare metals, changing the metal", "Core levels of the products of the adsorption of O3 on bare Cu, changing the face", "Core levels of the products of the adsorption of O3 on the metals, nitrides and oxides that meet in selective deposition, changing the surface"], "slab": "The slab was cut from the bulk crystal, with 4 atomic layers. The lowest 2 are held at the bulk's places. Here its cell has 64 Cu and 3 O in all, on 0.88 nm², which makes 1.14 of the added species per nm².", "definition": "A binding energy is the energy that takes one electron out of that atom's core shell, with the other electrons relaxed and the nuclei held, as in the main line of an X-ray photoelectron spectrum (XPS). It counts from the Fermi level. For a shift from a gas, the clean face's work function is added. A shift is this line less the other, so that a positive one is a higher binding energy. Its initial-state part is the change in the depth of the shell's Kohn–Sham level without a hole, and its final-state part is the rest, which is negative where the hole is better screened. Satellites, multiplets and vibrations are left out.", "method": "Plane-wave PAW DFT in VASP 6.6.1, in r²SCAN, RPBE and PBEsol, all on that one structure, with a cutoff of 450 eV, real-space projectors, Gaussian smearing of 0.15 eV, a shifted 4×4 mesh, and the Coulomb kernel cut off across the vacuum. The PAW files are Cu and O. Each energy is the difference of two self-consistent total energies, with and without the hole (ΔSCF). The hole is spherical and has no spin, and the rest of the core is frozen. The runs have no spin. The electron goes to the Fermi level. Our own classical correction, for a charge and its mirror image with the calculated dipole, takes out the repulsion of the hole's periodic images. Charges are Bader's, from critic2, and count the hole's own. They're only a rough guide to a shift, since a hole makes its atom's basin swell, and the border between two atoms of one element moves easily. So a species' gain of Bader electrons overstates what the hole draws from the slab, most of all where its atom is bonded to the surface. A bond here is a distance within about 0.4 Å of the sum of two covalent radii.", "scale": "The calculation gives only differences, so each functional is made to match one measured line of each element, which no shift depends on: O 1s at 539.9 eV in H2O gas (as given by Ozaki et al., 2016); Cu 2p3/2 at 932.7 eV from the Fermi level in copper (as given by the X-Ray Data Booklet).", "known_errors": "Our lab check was on faces of metals, clean and with atoms or small molecules. r²SCAN missed 19 measured shifts of the substrate's own top atoms by 0.07 eV on average, or 20% of their mean size (RPBE by 0.06 eV and PBEsol by 0.06 eV), and by 0.1 at most, and had the right sign in 15 of the 15 of 0.2 eV or more. It missed 34 binding energies by 0.20 eV on average, or 0.05% (RPBE by 0.26 eV and PBEsol by 0.27 eV), and by 0.7 at most. In a change of those from one species or surface to another it missed by 0.29 eV, or 23% of the changes' mean size. That met our own marks. On the molecules by which we chose the PAW files, r²SCAN's shifts differed on average from those of all-electron PySCF, whose whole core relaxes, by 0.03 eV for O (2%; 8 molecules; 0.05 eV in the final-state part alone) and 0.09 eV for Cu (16%; 3 molecules; 0.10 eV in the final-state part alone). In tests on Al, Cu or Ru, a line moved by 0.02 eV on average and 0.07 at most with the holes twice as far apart, at the same coverage (6 holes, in PBEsol); by 0.01 eV on average and 0.02 at most with a finer k-mesh (6 holes, in PBEsol); by 0.04 eV on average and 0.14 at most with a cutoff of 600 eV and exact projectors (6 holes, in r²SCAN). At the top of a tall species the holes' distance moved one by 0.11 eV. No thicker slab of a metal was tested. No shift of a surface species from a free molecule was checked against measurements, and such a one also has the error of the face's vacuum level. The lines are for this coverage, and include the field of the species in the other cells. In three PBEsol tests outside metals, a quarter of the coverage moved a line by 0.14 to 0.37 eV, or 14 to 27% of the species' change to the vacuum level. A line also depends on its structure: bonds 0.02 Å shorter moved one molecule's Hf 4f by 0.22 eV.", "substrate": {"about": "Its own lines are of a hole in a supercell of 64 atoms of the bulk crystal, at the slab's calculated lattice. The scales' crystals have lattices of their own, so even a pure metal's line can differ a little from the one that sets its scale.", "binding_energy_eV": {"Cu 2p3/2": {"r²SCAN": 932.8, "RPBE": 932.81, "PBEsol": 932.81}}, "clean_face's_work_function_eV": {"r²SCAN": 4.85, "RPBE": 4.61, "PBEsol": 4.92}, "work_function_with_the_species_in_r²SCAN_eV": 5.58}, "lines": [{"line": "O 1s", "atom": "O1", "which_is": "O, bonded to 3 Cu of the surface", "atoms_like_it_with_itself": 1, "bond_lengths_ang": {"surface Cu": [1.86, 1.86, 1.87]}, "height_over_the_clean_face's_outermost_heavy_atom_ang": 1.1, "binding_energy_eV": {"r²SCAN": 528.66, "RPBE": 528.8, "PBEsol": 529.02}, "shifts": [{"from": "free O3's O bonded to O", "eV": {"r²SCAN": -8.24, "RPBE": -8.16, "PBEsol": -7.84}, "initial-state_part_in_r²SCAN_eV": -3.06, "final-state_part_in_r²SCAN_eV": -5.18}], "in_r²SCAN": {"bader_charge_without_and_with_the_hole_e": [-0.95, -0.71], "species'_gain_of_bader_electrons_with_the_hole": 0.78, "correction_for_the_hole's_images_already_included_eV": 0.0}}, {"line": "O 1s", "atom": "O2", "which_is": "O in O2, bonded to O, and to 2 Cu of the surface", "atoms_like_it_with_itself": 1, "bond_lengths_ang": {"O": [1.45], "surface Cu": [1.95, 1.96]}, "height_over_the_clean_face's_outermost_heavy_atom_ang": 1.5, "binding_energy_eV": {"r²SCAN": 530.38, "RPBE": 530.51, "PBEsol": 530.71}, "shifts": [{"from": "free O3's O bonded to O", "eV": {"r²SCAN": -6.51, "RPBE": -6.46, "PBEsol": -6.14}, "initial-state_part_in_r²SCAN_eV": -1.61, "final-state_part_in_r²SCAN_eV": -4.9}], "in_r²SCAN": {"bader_charge_without_and_with_the_hole_e": [-0.53, -0.39], "species'_gain_of_bader_electrons_with_the_hole": 0.77, "correction_for_the_hole's_images_already_included_eV": 0.0}}, {"line": "O 1s", "atom": "O3", "which_is": "O in O2, bonded to O, and to Cu of the surface", "atoms_like_it_with_itself": 1, "bond_lengths_ang": {"O": [1.45], "surface Cu": [1.88]}, "height_over_the_clean_face's_outermost_heavy_atom_ang": 1.7, "binding_energy_eV": {"r²SCAN": 529.86, "RPBE": 529.97, "PBEsol": 530.15}, "shifts": [{"from": "free O3's O bonded to O", "eV": {"r²SCAN": -7.04, "RPBE": -7.0, "PBEsol": -6.7}, "initial-state_part_in_r²SCAN_eV": -2.05, "final-state_part_in_r²SCAN_eV": -4.99}], "in_r²SCAN": {"bader_charge_without_and_with_the_hole_e": [-0.48, -0.36], "species'_gain_of_bader_electrons_with_the_hole": 0.77, "correction_for_the_hole's_images_already_included_eV": 0.0}}, {"line": "Cu 2p3/2", "atom": "Cu4", "which_is": "surface Cu bonded to 9 Cu, and to O of the species", "atoms_like_it_with_itself": 6, "bond_lengths_ang": {"Cu": "2.47 to 2.60", "species O": [1.96]}, "height_over_the_clean_face's_outermost_heavy_atom_ang": 0.1, "binding_energy_eV": {"r²SCAN": 932.41, "RPBE": 932.44, "PBEsol": 932.45}, "shifts": [{"from": "the substrate's own line", "eV": {"r²SCAN": -0.39, "RPBE": -0.37, "PBEsol": -0.37}, "initial-state_part_in_r²SCAN_eV": -0.26, "final-state_part_in_r²SCAN_eV": -0.13}], "in_r²SCAN": {"bader_charge_without_and_with_the_hole_e": [0.21, 0.7], "range_of_the_like_atoms'_initial-state_shifts_from_this_one_eV": [-0.08, 0.25], "correction_for_the_hole's_images_already_included_eV": 0.0}}], "agreement_of_the_functionals": {"shifts_whose_sign_they_agree_on": 4, "shifts_whose_sign_they_disagree_on": 0, "their_mean_span": "0.29 eV, or 5% of the shifts' mean size"}, "clean_face's_top_atoms'_binding_energies_in_r²SCAN_eV": ["Cu bonded to 9 Cu, 0.0 Å deep: 932.48", "Cu bonded to 12 Cu, 2.0 Å deep: 932.77"], "structure": {"about": "In Å, with z along the outward normal. The atoms with lines are numbered, and the rest of the species and the slab's nearest atoms follow.", "cell_ang": [[10.07, 0.0, 0.0], [-5.035, 8.721, 0.0], [0.0, 0.0, 18.0]], "atoms": ["O1 0.00 0.00 0.00", "O2 3.03 -2.58 0.38", "O3 1.63 -2.94 0.52", "Cu4 3.78 -3.67 -1.06", "Cu -1.33 0.75 -1.06", "Cu 1.31 0.77 -1.07", "Cu -0.02 -1.56 -1.04", "Cu 1.19 -3.75 -1.12", "Cu 2.59 -1.40 -1.10", "Cu 5.04 -5.79 -1.18", "Cu 6.29 -3.65 -1.16", "Cu 3.78 -5.08 -3.16", "Cu 2.49 -5.85 -1.19", "Cu 5.02 -2.93 -3.17", "Cu 2.51 -2.92 -3.16", "Cu 5.08 -1.43 -1.18", "Cu 7.53 -1.49 -1.17", "Cu 8.84 -0.75 -3.16", "Cu 1.28 -0.76 -3.13", "Cu 8.76 -3.68 -1.18", "Cu 5.04 -7.29 -3.17", "Cu 1.25 -5.09 -3.18", "Cu 6.30 -5.11 -3.19"]}, "run_times": ["the ground state of a slab in VASP, in PBEsol and then RPBE and then r²SCAN (67 atoms): 1,176 s on 16 vCPUs (AMD EPYC).", "a core hole of a slab in VASP, in PBEsol and then RPBE and then r²SCAN, 4 runs (67 atoms): 1,181 to 2,166 s each on 16 vCPUs (AMD EPYC)."]}